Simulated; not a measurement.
{"formula": "Y2Pt6Ga", "space_group": "C2/m", "property": "relaxed structure and formation energy", "method": {"name": "r²SCAN", "program": "our DFT code", "known_error": "On alloys and other crystals with few anions or none in our tests, it missed measured formation enthalpies by 0.05 eV per atom and volumes by 1.5% on average. Its competing phases and elements may have used any of our builds. Put on one zero, their energies agreed within 0.13 meV per atom in nine of ten, but about one magnetic run in fifty ended in another state."}, "notes": ["A learned potential took the relaxation's first steps, and DFT finished it. No distortion of lower symmetry was looked for, except any that an order of spins or orbitals brings, so the crystal may be unstable against one.", "The values with spin–orbit coupling rest on a further run, with no atom moved. All the others leave it out. In our tests on six compounds, our DFT code and VASP differed by 0.01 eV per atom on average in the coupling's effect on the formation energy.", "The hull is built from a list of measured and predicted phases of these elements, in the same method. Most of those were relaxed by a learned potential and then loosely by DFT, which in a few left the potential's cell as it was.", "In our tests the cohesive energies of 22 transition metals missed by 0.4 eV per atom on average, and a compound carries its elements' errors in proportion.", "The states at the Fermi level are averaged over about 0.1 eV.", "A label such as Pt1 counts that element's sites, in the structure's order.", "The formation energy is relative to hcp Y (ferromagnetic in r²SCAN, unlike the real metal; the moments lower that metal by about 40 meV per Y atom), fcc Pt and α-Ga.", "Our list of phases has no other structure of this formula, so none was compared."], "structure": {"cell": {"a": 9.598, "b": 5.58, "c": 6.252, "beta": 103.93}, "sites": [["Y", "4i", 0.3548, 0, 0.1387], ["Pt", "4i", 0.1203, 0, 0.691], ["Pt", "8j", 0.1342, 0.258, 0.3105], ["Ga", "2a", 0, 0, 0]], "relaxed_in": "r²SCAN", "before_relaxation": {"source": "a calculated one from the Alexandria database", "space_group": "C2/m", "cell": {"a": 9.67, "b": 5.629, "c": 6.286, "beta": 103.85}, "sites": [["Y", "4i", 0.3539, 0, 0.1386], ["Pt", "4i", 0.122, 0, 0.692], ["Pt", "8j", 0.1328, 0.2587, 0.3118], ["Ga", "2a", 0, 0, 0]]}}, "values": {"formation_energy_eV_per_atom": -1.065, "energy_above_hull_meV_per_atom": 0, "cohesive_energy_eV_per_atom": 6.08, "band_gap_eV": 0.0, "states_at_fermi_level_per_eV_per_atom": 0.47, "unenhanced_sommerfeld_coefficient_mJ_per_K2_per_mol_of_atoms": 1.1, "density_g_per_cm3": 14.49, "volume_Å3_per_atom": 18.05, "magnetic_order": "none", "formation_energy_with_spin_orbit_eV_per_atom": -1.027, "band_gap_with_spin_orbit_eV": 0.0, "states_at_fermi_level_with_spin_orbit_per_eV_per_atom": 0.47, "dimensions_of_bonding": 3, "is_polar": false, "nearest_neighbours_Å": {"Pt–Ga": 2.48, "Y–Pt": 2.96}, "neighbours": {"Y": "11 Pt (9 at 2.96 to 3.14 and 2 at 3.68 Å), 3 Ga (1 at 3.31 and 2 at 3.33 Å) and 3 Y (1 at 3.62 and 2 at 3.63 Å)", "Pt1": "1 Ga at 2.48 Å, 7 Pt at 2.72 to 2.89 Å and 3 Y (2 at 2.98 and 1 at 3.14 Å)", "Pt2": "1 Ga at 2.51 Å, 6 Pt at 2.70 to 2.88 Å and 4 Y (3 at 2.96 to 3.14 and 1 at 3.68 Å)", "Ga": "6 Pt (2 at 2.48 and 4 at 2.51 Å) and 6 Y (2 at 3.31 and 4 at 3.33 Å) [icosahedron]"}, "lowest_mixture_of_other_formulas": [{"formula": "YPt3", "space_group": "Pm-3m", "share_of_atoms": 0.428, "formation_energy_eV_per_atom": -1.057, "structure_is_from": "the Materials Project"}, {"formula": "Y2Pt9Ga3", "space_group": "C2/c", "share_of_atoms": 0.288, "formation_energy_eV_per_atom": -0.935, "structure_is_by_analogy": true}, {"formula": "Y6Pt13Ga4", "space_group": "Im-3m", "share_of_atoms": 0.284, "formation_energy_eV_per_atom": -1.173}], "energy_above_that_mixture_meV_per_atom": -11}, "notes_on_the_results": {"notes": ["The relaxed crystal is itself among the listed phases, one from Alexandria.", "No lower state came from starting with parallel spins."]}, "run_times": {"relaxation_and_ground_state": ["The learned potential PET-MAD, first guess at the structure, which DFT may not use (9 atoms): 17 s on 4 vCPUs (AMD EPYC).", "Our DFT code, r²SCAN single point, 2 runs (9 atoms): 11 s (240 k-points, light settings) and 12 s (4×4×4 k-mesh, spin-polarised) on 4 vCPUs (AMD EPYC).", "Our DFT code, r²SCAN single point, 3 runs (9 atoms): from 9 s (240 k-points, spin-polarised, light settings) to 10 s (540 k-points) on 16 vCPUs (AMD EPYC), summing to 28 s.", "Our DFT code, r²SCAN relaxation (9 atoms, 245 k-points, 6 steps): 16 s on 16 vCPUs (AMD EPYC).", "Our DFT code, r²SCAN single point with band energies (9 atoms, 294 k-points, bands at 375 k-points): 15 s on 16 vCPUs (AMD EPYC).", "Our DFT code, r²SCAN single point with density of states (9 atoms, 135 k-points, 1,080-point k-mesh for the density of states): 15 s on 16 vCPUs (AMD EPYC).", "Our DFT code, r²SCAN+SOC single point with density of states (9 atoms, 135 k-points, 1,080-point k-mesh for the density of states): 36 s on 16 vCPUs (AMD EPYC).", "Together these used 32 vCPU-minutes."]}}